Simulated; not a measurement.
{"subject": "A step of wet etching: the Ge–Ge bond of Ge(GeH₃)₃–GeH₃, attacked in water by H₂O₂ with F⁻, as an oxidant, with 3 further water molecules", "context": "The cluster is a free molecule that stands for one site of germanium, with no lattice to hold it. The etchant is met in buffered HF with H₂O₂. Clusters and etchants are crossed systematically, so this needn't be a workable etch, and one step's rate isn't a film's etch rate.", "cluster_smiles": "[GeH3][Ge:1]([GeH3])([GeH3])[GeH3:2]", "etchant_smiles": "[OH:3][OH:4].[F-]", "numbered_atoms": "1 is the centre, 2 leaves it, and 3 or an atom like it attacks, and parts from 4. Protons on N, O, S and halogens are free to move, so the names are of the starting forms.", "total_charge": -1, "method": {"search": "A learned potential (OrbMol-v2), with a correction for the solvent that we fitted to DFT, searched at random for the complexes, intermediates and saddles, with protons passing directly or by way of the other molecules. It kept only paths on which the named etchant breaks the named bond, though a water may bind the centre too, and which leave the cluster's other bonds whole. So an attack by another of the molecules, on another bond or on a capping group may be faster. Most of that search ran on a quicker network that we taught to copy the potential, which then refined the lowest. A further search sought only a 1,2-shift, in which the oxidant's O binds one end of the bond, and the other end moves on to it as the oxidant splits. All structures are closed shells, so no path by way of radicals, or of the solid's own electrons and holes, was searched.", "structures_and_vibrations": "B3LYP-D4 in PySCF, in a C-PCM continuum of water with SMD's radii (but at least 2 Å for metals), then converged the lowest candidates, followed each saddle downhill to both its ends by relaxations in short steps, and gave the vibrations, by differences of its forces. Its basis is def2-SVP on H to F, and def2-TZVP on heavier atoms without the main groups' f functions, with diffuse functions on N, chalcogens and halogens. Every structure, vibration and energy here is from DFT or beyond. ", "energies": "Final energies are single points by PySCF, in the def2-TZVPD basis with density fitting, in SMD's continuum of water at 25 °C, with SMD18's radii for Br and I and at least 2 Å for each metal. Elements past Kr have def2's scalar-relativistic core potentials, and there is no other relativity, no spin–orbit coupling and no counterpoise correction. The second continuum is C-PCM, with 1.2 times the van der Waals radii (1.32 Å for H, and at least 2.4 Å for metals) and no surface tensions. The values in a vacuum are on the same structures. There most ions with two or more negative charges don't bind their last electrons, which only the basis holds in.", "charges_and_bond_orders": "Charges, Wiberg's bond orders (both in intrinsic atomic orbitals) and frontier levels are ωB97M-V's in SMD. Atoms are numbered by their lines in that point's own structure, and angles are in degrees.", "free_energies": "A free energy adds to each method's energy the zero-point and thermal terms of a rigid rotor and harmonic oscillator, with Grimme's free-rotor entropy for soft modes, at 1 mol/L. Each state is the lowest arrangement that was found for it, with no symmetry number or entropy of conformers, so values are for one bond. Changes of conformer and of hydrogen bonds, the moves of protons away from an intermediate's centre or within the reactants' and products' complexes, and a metal's uptake of water are all taken to be fast.", "barriers_and_rates": "The barrier is the largest rise in free energy along the path, from the separate reactants, their complex, or any intermediate that is reached before that rise's top. B3LYP-D4, with estimated thermal terms, judges which minima off the path are so reached. But where such a minimum seemed deep enough to raise the barrier, and its way in lay within about 30 kJ/mol of that top, ωB97M-V at 25 °C settles it for all methods. Every method's barrier is along the path that is lowest by ωB97M-V, which needn't be its own lowest. Rates are Eyring's, with no tunnelling or recrossing. The continuum is that of pure water at 25 °C at every temperature, which is a rough stand-in for a hot or concentrated bath, and its own entropy is counted in the energy. Bringing molecules together costs a gas's entropy here, so a barrier from the separate reactants probably grows too fast with temperature, by roughly 15 kJ/mol in 100 K, and these rates give no reliable activation energy."}, "known_errors": "These calculations missed their check against measurements, in every method. On 31 measured rates of molecules in water, ωB97M-V's barriers are 13 kJ/mol (17%) off on average, which is over a hundredfold in rate. It orders 49 of 53 clearly different pairs of molecules' rates rightly, but its differences are about as far off as the measured ones are large. Against 19 etch rates of Si, Ge and their compounds, each taken as one site's barrier, it's 27 kJ/mol (30%) off, and orders only 16 of 21 clear pairs rightly, so it doesn't predict selectivities. Its 22 activation energies are 30 kJ/mol (51%) too low on average. No molecule tested an oxidation, fluoride's attack on Si, or any bond of Si or Ge but Si–O, and nothing tested HfO₂, ZrO₂, a low-k film or any III–V compound but AlN. For bonds of Ge, ωB97M-V rightly makes SiGe slower than Si in TMAH, but with a barrier 40 kJ/mol (46%) too high. That of Ge in H₂O₂ is 57 (83%) too high, which wrongly makes it slower than Si there, though it really etches far faster. In our oxidations by peroxides, ωB97M-V is on average 14 kJ/mol (about 12% of the barrier) above CCSD(T) at 100 highest saddles whose O–O is over 1.7 Å, by up to 49, but on average level with it at 292 shorter ones. So a barrier with a long O–O is probably too high, and its choice between two mechanisms with unlike O–O lengths is unreliable. The products' complex is the lowest oxidised form that was found, which may lie further steps beyond the last saddle. In our own tests, three new searches in place of the one, with an earlier and less thorough way of following them up, moved 102 barriers by 4 kJ/mol (6%) on average, 13 of them by over 10, and by at most 26. Converging and vibrating the structures again in a triple-zeta basis on every atom moved 21 smaller cases' barriers by 1.2 kJ/mol (1.4%) on average, and by at most 4. The forces leave out the grid's response. Adding it, on a finer grid, moved 34 structures' free energies by 0.3 kJ/mol on average (0.4% of a typical barrier), and by at most 3.", "separate_reactants": {"about": "The zero of every level is the cluster alone at 1 mol/L, and the etchant together with its waters at 1 mol/L, each in the continuum. That leaves out the coming together of F⁻ and H₂O₂ from a dilute bath, whose free energy is −6 kJ/mol by ωB97M-V at 1 mol/L, from three waters round each. The etchant's waters are arranged as in a further search, for forms with fewer hydrogen bonds, whose softer vibrations lower the free energy. ", "cluster": {"centre": "Ge2", "centre's_charge": -0.1, "centre's_neighbours": [{"atoms": "Ge2–Ge5", "group": "GeH₃, which leaves", "length_ang": 2.438, "bond_order": 0.98, "charge": 0.29}, {"atoms": "Ge2–Ge1", "group": "GeH₃", "length_ang": 2.438, "bond_order": 0.98, "charge": 0.29, "angle_from_the_leaving_atom": 110}, {"atoms": "Ge2–Ge3", "group": "GeH₃", "length_ang": 2.438, "bond_order": 0.98, "charge": 0.29, "angle_from_the_leaving_atom": 110}, {"atoms": "Ge2–Ge4", "group": "GeH₃", "length_ang": 2.438, "bond_order": 0.98, "charge": 0.29, "angle_from_the_leaving_atom": 109}], "highest_filled_eV": -9.221, "lowest_empty_eV": 1.117}, "etchant_with_its_waters": {"molecules": "H₂O₂ + F⁻ + 3 H₂O", "highest_filled_eV": -10.671, "imaginary_modes_counted_as_real_per_cm": ["10i"]}}, "mechanism": "oxidation in one step", "lowest_path_found": [{"point": "the reactants' complex", "molecules": "Ge₅H₁₂ + H₂O₂ + F⁻ + 3 H₂O", "free_energy_at_25_C_kJ_per_mol": {"ωB97M-V": 38.6, "PBE0-D3(BJ)": 35.3, "r²SCAN-D4": 35.4, "LC-ωPBE-D3(BJ)": 38.8, "ωB97M-V in C-PCM": 52.3}, "energy_without_thermal_terms_by_ωB97M-V_kJ_per_mol": -38.0, "centre": "Ge2", "centre's_charge": -0.11, "centre's_neighbours": [{"atoms": "Ge2–Ge5", "group": "GeH₃, which leaves", "length_ang": 2.441, "bond_order": 0.98, "charge": 0.28}, {"atoms": "Ge2–Ge1", "group": "GeH₃", "length_ang": 2.44, "bond_order": 0.98, "charge": 0.28, "angle_from_the_leaving_atom": 112}, {"atoms": "Ge2–Ge3", "group": "GeH₃", "length_ang": 2.44, "bond_order": 0.98, "charge": 0.29, "angle_from_the_leaving_atom": 108}, {"atoms": "Ge2–Ge4", "group": "GeH₃", "length_ang": 2.438, "bond_order": 0.98, "charge": 0.28, "angle_from_the_leaving_atom": 110}]}, {"point": "saddle 1", "what": "Between the two ends of its descents, Ge2–O7 forms, Ge5–O7 forms, Ge2–Ge5 breaks, O6–O7 breaks and H25 moves from F8 to O6.", "unstable_mode_per_cm": "517i", "that_mode_mostly_changes": ["O6–O7", "Ge2–O7", "F8–H25", "Ge5–O7"], "free_energy_at_25_C_kJ_per_mol": {"ωB97M-V": 177.7, "PBE0-D3(BJ)": 165.5, "r²SCAN-D4": 133.7, "LC-ωPBE-D3(BJ)": 205.7, "ωB97M-V in C-PCM": 166.1}, "energy_without_thermal_terms_by_ωB97M-V_kJ_per_mol": 101.8, "centre": "Ge2", "centre's_charge": -0.05, "centre's_neighbours": [{"atoms": "Ge2–Ge5", "group": "GeH₃(O), which leaves", "length_ang": 2.543, "bond_order": 0.77, "charge": 0.42}, {"atoms": "Ge2–Ge1", "group": "GeH₃", "length_ang": 2.45, "bond_order": 0.97, "charge": 0.27, "angle_from_the_leaving_atom": 101}, {"atoms": "Ge2–Ge3", "group": "GeH₃", "length_ang": 2.448, "bond_order": 0.96, "charge": 0.26, "angle_from_the_leaving_atom": 103}, {"atoms": "Ge2–Ge4", "group": "GeH₃", "length_ang": 2.435, "bond_order": 0.97, "charge": 0.29, "angle_from_the_leaving_atom": 130}, {"atoms": "Ge2–O7", "group": "O(Ge)(O)", "length_ang": 2.545, "bond_order": 0.18, "charge": -0.54, "hydrogen_bonds_accepted": 1, "angle_from_the_leaving_atom": 51}], "other_changing_bonds": [{"atoms": "Ge5–O7", "length_ang": 2.175, "bond_order": 0.3}, {"atoms": "O6–O7", "length_ang": 1.672, "bond_order": 0.74}, {"atoms": "O6–H25", "length_ang": 1.104, "bond_order": 0.53}, {"atoms": "F8–H25", "length_ang": 1.27, "bond_order": 0.3}]}, {"point": "the products' complex", "molecules": "Ge₅H₁₂O + F⁻ + 4 H₂O", "free_energy_at_25_C_kJ_per_mol": {"ωB97M-V": -291.8, "PBE0-D3(BJ)": -277.3, "r²SCAN-D4": -289.7, "LC-ωPBE-D3(BJ)": -287.0, "ωB97M-V in C-PCM": -277.2}, "energy_without_thermal_terms_by_ωB97M-V_kJ_per_mol": -375.2, "centre": "Ge2", "centre's_charge": 0.43, "centre's_neighbours": [{"atoms": "Ge2–Ge5", "group": "GeH₃(O), which leaves", "length_ang": 3.262, "bond_order": 0, "charge": 0.8}, {"atoms": "Ge2–Ge1", "group": "GeH₃", "length_ang": 2.45, "bond_order": 0.96, "charge": 0.26}, {"atoms": "Ge2–Ge3", "group": "GeH₃", "length_ang": 2.452, "bond_order": 0.95, "charge": 0.26}, {"atoms": "Ge2–Ge4", "group": "GeH₃", "length_ang": 2.442, "bond_order": 0.96, "charge": 0.27}, {"atoms": "Ge2–O7", "group": "O(Ge)", "length_ang": 1.849, "bond_order": 0.71, "charge": -0.88, "hydrogen_bonds_accepted": 2}]}], "barrier": {"at_25_C_kJ_per_mol": {"ωB97M-V": 177.7, "PBE0-D3(BJ)": 165.5, "r²SCAN-D4": 133.7, "LC-ωPBE-D3(BJ)": 205.7, "ωB97M-V in C-PCM": 166.1}, "range_over_the_methods_kJ_per_mol": 72.0, "that_range_as_percent_of_ωB97M-V's_barrier": 41, "by_ωB97M-V_it_runs": "from the separate reactants to saddle 1", "its_parts_by_ωB97M-V_kJ_per_mol": {"energy_in_a_vacuum": 37.4, "the_continuum": 64.4, "zero_point_energy": 5.1, "thermal_enthalpy": -7.1, "minus_T_times_entropy": 77.8}, "the_same_rise_by_the_structures'_B3LYP-D4_kJ_per_mol": 163.2}, "rates": [{"celsius": 25, "barrier_by_ωB97M-V_kJ_per_mol": 177.7, "log10_of_the_rate_per_second_with_1_mol_per_L_of_etchant_with_its_parts_together": {"ωB97M-V": -18.3, "PBE0-D3(BJ)": -16.2, "r²SCAN-D4": -10.6, "LC-ωPBE-D3(BJ)": -23.3, "ωB97M-V in C-PCM": -16.3}}, {"celsius": 80, "barrier_by_ωB97M-V_kJ_per_mol": 191.3, "log10_of_the_rate_per_second_with_1_mol_per_L_of_etchant_with_its_parts_together": {"ωB97M-V": -15.4, "PBE0-D3(BJ)": -13.6, "r²SCAN-D4": -8.9, "LC-ωPBE-D3(BJ)": -19.6, "ωB97M-V in C-PCM": -13.7}}], "rival_saddles": [{"between_the_same_states_as": "saddle 1", "point": "saddle 2", "what": "Between the two ends of its descents, Ge2–O6 forms, Ge5–O6 forms, Ge2–Ge5 breaks and O6–O7 breaks.", "unstable_mode_per_cm": "542i", "that_mode_mostly_changes": ["O6–O7", "Ge2–O6", "Ge5–O6"], "free_energy_at_25_C_kJ_per_mol": {"ωB97M-V": 203.5, "PBE0-D3(BJ)": 178.8, "r²SCAN-D4": 133.8, "LC-ωPBE-D3(BJ)": 237.7, "ωB97M-V in C-PCM": 203.3}, "energy_without_thermal_terms_by_ωB97M-V_kJ_per_mol": 126.0, "centre": "Ge2", "centre's_charge": -0.03, "centre's_neighbours": [{"atoms": "Ge2–Ge5", "group": "GeH₃(O), which leaves", "length_ang": 2.616, "bond_order": 0.66, "charge": 0.43}, {"atoms": "Ge2–Ge1", "group": "GeH₃", "length_ang": 2.452, "bond_order": 0.96, "charge": 0.29, "angle_from_the_leaving_atom": 96}, {"atoms": "Ge2–Ge3", "group": "GeH₃", "length_ang": 2.449, "bond_order": 0.96, "charge": 0.28, "angle_from_the_leaving_atom": 100}, {"atoms": "Ge2–Ge4", "group": "GeH₃", "length_ang": 2.438, "bond_order": 0.97, "charge": 0.3, "angle_from_the_leaving_atom": 132}, {"atoms": "Ge2–O6", "group": "OH(Ge)(O)", "length_ang": 2.535, "bond_order": 0.22, "charge": -0.44, "hydrogen_bonds_accepted": 0, "angle_from_the_leaving_atom": 52}], "other_changing_bonds": [{"atoms": "Ge5–O6", "length_ang": 2.25, "bond_order": 0.28}, {"atoms": "O6–O7", "length_ang": 1.791, "bond_order": 0.64}]}], "net_reaction": {"about": "That bond's reaction with the neutral reagent, between separate molecules in the continuum with no explicit water, each at 1 mol/L but for water, which is pure. The path's own products may differ from these, as by taking up water. Against eight measured equilibria, ωB97M-V's net reactions are 28 kJ/mol (109%) too favourable for the four in which HF replaces a borate's OH, and 6 (47%) off on average for the rest.", "smiles": "OO + [GeH3][Ge]([GeH3])([GeH3])[GeH3] >> O + [GeH3][O][Ge]([GeH3])([GeH3])[GeH3]", "free_energy_at_25_C_kJ_per_mol": {"ωB97M-V": -328.9, "PBE0-D3(BJ)": -312.3, "r²SCAN-D4": -323.1, "LC-ωPBE-D3(BJ)": -325.6, "ωB97M-V in C-PCM": -322.5}, "energy_without_thermal_terms_by_ωB97M-V_kJ_per_mol": -340.6}, "starts_in_the_search": 13595, "series": ["Ge–GeH₃, with H or GeH₃ on the centre, in which what changes is the number of GeH₃ groups on the centre", "Ge–GeH₃, with OH or GeH₃ on the centre, in which what changes is the number of GeH₃ groups on the centre", "Ge–GeH₃, with F or GeH₃ on the centre, in which what changes is the number of GeH₃ groups on the centre", "Ge–GeH₃, with GeH₃ or OGeH₃ on the centre, in which what changes is the number of OGeH₃ groups on the centre", "Ge(GeH₃)₃–GeH₃ with each etchant"], "structures_ang": {"the separate cluster": ["Ge 1.900 -1.438 0.512", "Ge -0.003 -0.001 0.003", "Ge -2.070 -1.262 0.287", "Ge 0.167 0.778 -2.301", "Ge 0.001 1.920 1.503", "H 1.839 -1.941 1.971", "H 1.923 -2.671 -0.418", "H 3.230 -0.673 0.327", "H -2.196 -1.788 1.734", "H -2.112 -2.474 -0.669", "H -3.300 -0.376 -0.009", "H 0.114 -0.409 -3.287", "H -0.993 1.739 -2.645", "H 1.496 1.531 -2.528", "H 1.305 2.733 1.352", "H -1.187 2.859 1.193", "H -0.115 1.471 2.976"], "the reactants' complex": ["Ge -0.239 -1.295 -1.354", "Ge -0.759 -1.506 1.020", "Ge -1.616 -3.755 1.424", "Ge -2.484 0.105 1.631", "Ge 1.224 -1.194 2.407", "O 3.109 2.096 -2.756", "O 1.812 1.817 -3.330", "F 0.264 3.171 -1.848", "O 0.963 2.114 0.406", "O 3.013 0.600 -0.505", "O -2.287 2.619 -1.666", "H -1.214 -2.154 -2.189", "H -0.351 0.162 -1.835", "H 1.196 -1.793 -1.641", "H -0.569 -4.824 1.042", "H -2.889 -4.017 0.589", "H -1.974 -3.951 2.914", "H -3.765 -0.118 0.798", "H -1.999 1.550 1.370", "H -2.854 -0.008 3.126", "H 0.997 -1.835 3.795", "H 2.448 -1.881 1.763", "H 1.561 0.294 2.624", "H 3.129 1.496 -1.959", "H 1.187 2.377 -2.764", "H 0.201 1.611 0.731", "H 0.657 2.538 -0.446", "H 2.701 -0.299 -0.690", "H 2.231 1.070 -0.109", "H -1.317 2.823 -1.743", "H -2.376 2.184 -0.805"], "saddle 1": ["Ge -1.119 -3.415 1.951", "Ge 0.101 -1.569 0.898", "Ge 2.222 -1.329 2.097", "Ge 0.603 -2.287 -1.374", "Ge -1.243 0.428 1.718", "O -1.791 1.117 -1.677", "O -1.071 0.249 -0.443", "F -1.947 3.328 -0.827", "O 0.323 1.199 -3.338", "O 1.359 1.539 -0.849", "O 0.469 4.111 -0.251", "H -0.291 -4.720 1.906", "H -1.445 -3.114 3.431", "H -2.455 -3.686 1.222", "H 1.996 -0.915 3.569", "H 3.009 -2.661 2.100", "H 3.122 -0.259 1.441", "H 1.507 -1.271 -2.104", "H 1.338 -3.652 -1.386", "H -0.696 -2.450 -2.193", "H -1.007 0.006 3.229", "H -0.663 1.858 1.681", "H -2.783 0.419 1.604", "H -1.059 1.119 -2.359", "H -1.854 2.143 -1.274", "H 0.550 0.300 -3.621", "H 0.886 1.357 -2.536", "H 0.539 1.042 -0.605", "H 1.145 2.473 -0.621", "H 0.730 4.768 -0.913", "H -0.473 3.872 -0.477"], "the products' complex": ["Ge -1.969 3.139 1.136", "Ge -1.121 0.961 0.403", "Ge -2.607 -0.113 -1.226", "Ge -0.556 -0.460 2.308", "Ge 0.784 2.493 -1.756", "O -0.469 -3.168 -0.647", "O 0.480 1.225 -0.483", "F 3.233 -1.819 0.013", "O 1.925 -3.966 0.764", "O 1.226 -1.248 -1.550", "O 2.751 0.567 1.024", "H -0.918 3.883 1.986", "H -3.229 2.912 1.997", "H -2.350 4.026 -0.066", "H -1.796 -0.543 -2.464", "H -3.716 0.859 -1.681", "H -3.281 -1.358 -0.614", "H 0.207 0.347 3.377", "H -1.874 -0.968 2.929", "H 0.294 -1.670 1.888", "H 2.151 2.120 -2.345", "H -0.354 2.399 -2.785", "H 0.796 3.859 -1.050", "H -1.070 -2.750 -0.012", "H 0.086 -2.420 -0.995", "H 1.053 -3.804 0.348", "H 2.025 -1.471 -0.997", "H 2.454 -3.162 0.511", "H 0.938 -0.372 -1.209", "H 1.951 0.840 0.525", "H 2.959 -0.337 0.671"], "saddle 2": ["Ge 2.082 1.856 2.939", "Ge 1.284 1.016 0.778", "Ge 3.018 1.150 -0.946", "Ge -0.598 2.406 0.094", "Ge 1.465 -1.516 1.409", "O -0.536 -0.748 0.725", "O -2.200 -1.395 0.584", "F -2.349 -1.241 -3.144", "O -2.580 -3.286 -1.454", "O -0.162 -0.945 -1.876", "O -3.649 0.111 -1.275", "H 0.978 1.723 4.007", "H 2.448 3.349 2.792", "H 3.327 1.078 3.413", "H 2.427 0.766 -2.320", "H 4.197 0.206 -0.634", "H 3.551 2.597 -1.035", "H -1.774 2.241 1.077", "H -1.068 2.026 -1.322", "H -0.168 3.891 0.086", "H 2.997 -1.320 1.658", "H 0.823 -1.860 2.762", "H 1.341 -2.646 0.374", "H -0.423 -0.810 -0.287", "H -2.345 -1.466 1.543", "H -2.528 -2.592 -2.158", "H -2.427 -2.766 -0.635", "H -1.008 -1.016 -2.419", "H 0.299 -0.154 -2.193", "H -3.209 -0.308 -0.504", "H -3.215 -0.345 -2.040"]}, "run_times": ["search by a learned potential (OrbMol-v2) plus a model of solvation, 3 runs (31 atoms): 481 to 731 s each on 32 vCPUs (AMD EPYC).", "convergence of saddles, with the descents to their ends, by B3LYP-D4 in C-PCM water, in PySCF, 3 runs (31 atoms): 2,148 to 2,852 s each on 16 vCPUs (AMD EPYC, Intel Xeon).", "relaxation of the lowest candidates by B3LYP-D4 in C-PCM water, in PySCF, 2 runs (31 atoms): 970 to 1,280 s each on 16 vCPUs (AMD EPYC, Intel Xeon).", "vibrations by B3LYP-D4 in C-PCM water, in PySCF, 4 runs (31 atoms): 1,429 to 1,755 s each on 32 vCPUs (AMD EPYC).", "def2-TZVPD single points in PySCF, in four functionals in SMD water, and in ωB97M-V also in C-PCM and a vacuum, 5 runs (31 atoms): 1,026 to 1,662 s each on 8 vCPUs (AMD EPYC, Intel Xeon).", "search by a learned potential (OrbMol-v2) plus a model of solvation, 4 runs (14 to 18 atoms): 38 to 355 s each on 16 vCPUs (AMD EPYC, Intel Xeon).", "relaxation of the lowest candidates by B3LYP-D4 in C-PCM water, in PySCF, 2 runs (17 to 18 atoms): 110 to 352 s each on 8 vCPUs (AMD EPYC).", "vibrations by B3LYP-D4 in C-PCM water, in PySCF, 2 runs (17 to 18 atoms): 482 to 537 s each on 16 vCPUs (AMD EPYC).", "relaxation of the lowest candidates by B3LYP-D4 in C-PCM water, in PySCF, 3 runs (3 to 14 atoms): 17 to 152 s each on 4 vCPUs (AMD EPYC).", "vibrations by B3LYP-D4 in C-PCM water, in PySCF, 3 runs (3 to 14 atoms): 7 to 247 s each on 4 vCPUs (AMD EPYC).", "search by a learned potential (OrbMol-v2) plus a model of solvation, 2 runs (3 to 4 atoms): 10 to 60 s each on 4 vCPUs (AMD EPYC).", "def2-TZVPD single points in PySCF, in four functionals in SMD water, and in ωB97M-V also in C-PCM and a vacuum, 5 runs (3 to 18 atoms): 18 to 610 s each on 4 vCPUs (AMD EPYC)."]}